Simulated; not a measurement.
{"fragment": "cyclo[CH2CH2CHCHCH]", "formula": "C5H7", "face": "Pt(111)", "about": "Part of a network of reactions for the thermal atomic layer deposition of Pt on itself. The slab was cut from the crystal at rev-vdW-DF2's lattice (a = 3.954 Å), and is 6.8 Å thick, with its lowest 50% of atoms held. In rev-vdW-DF2's tests of this slab with Cl, CO and an adatom, a finer k-mesh than the energies' moved an energy of adsorption by up to 0.02 eV (1.5%), a wider cell (where the site was the same) by 0.03 eV (1.7%), and more held layers by 0.04 eV (2.7%), where the percentages are of those energies' mean size.", "method": "Plane-wave PAW DFT. rev-vdW-DF2 made the structures and vibrations, from starts that learned potentials proposed, and r²SCAN+rVV10, optB88-vdW and RPBE are single points on those structures. optB88-vdW is close kin to rev-vdW-DF2, so their agreement shows little, and RPBE has no dispersion, so it binds large fragments too weakly. A star marks what is adsorbed. Each fragment is alone in its cell on a clean face, where a film that grows is crowded and rough. Energies are electronic, with no zero-point energy unless they say so. The slab is Pt76, with its lowest 38 atoms held, in a cell of 1.29 nm² by 25 Å, with a dipole correction. Its k-mesh is 2×2 shifted for structures and 3×3 shifted for energies, which are extrapolated from a Gaussian smearing of 0.2 eV. Each energy had a search for lower electronic states. rev-vdW-DF2's also tested for a magnet, and the other methods have spin only where it found one. Free molecules and solids were relaxed in rev-vdW-DF2 too, in cells and meshes of their own, and each method has one cutoff for them and the slab. Atoms count as bonded within 1.22 times the sum of their covalent radii plus 0.1 Å, and hollows of different stacking aren't told apart. Wavenumbers are with the slab held still, so by the reduced mass the stretch of a bond to one of its atoms is too low, by up to about half where that atom is much the lighter.", "search": "The learned potential PET-MAD relaxed 112 starts, which were made by docking it at random sites. It then tried 96 changes to the lowest. Another learned potential relaxed 144 more starts. DFT relaxed 2 of the proposed structures.", "known_errors": ["Against 9 binding energies of H, O and small molecules on Ru, Rh and Ir, derived from measurements, the mean absolute error was 0.33 eV (29% of the mean size) in rev-vdW-DF2, 0.49 (43%) in r²SCAN+rVV10, 0.33 (29%) in optB88-vdW and 0.29 (25%) in RPBE. In rev-vdW-DF2, all of them were too strong. RPBE's error is mostly that of NH₃ and two alkanes, which it binds too weakly or not at all. In rev-vdW-DF2, 7 differences between them of over 0.2 eV (0.61 on average) were 25% off, and 100% had the right sign. So rev-vdW-DF2 missed our pass mark (0.2 eV and 25%, with differences under 50% off and 85% right in sign). Trends between faces are barely tested. No measured case had a halogen, a precursor or a large ligand, or was on Mo or a compound.", "A random 75 early fragments were searched again, about three times as hard and from another seed. In rev-vdW-DF2 that found a state over 0.1 eV lower (3% of a mean formation energy) in 6 of them, by at most 0.8 eV. The larger ones among them had had about 50 to 65 starts on PET-MAD, where later ones have 112."], "first_starts_that_became_something_else_on_PET-MAD": {"cyclo[CCH2CH2CHCH]* + H*": 4, "cyclo[CCHCH2CH2CH]* + H*": 3}, "formation_energy_eV": {"reaction": "5 CH4(g) → cyclo[CH2CH2CHCHCH]* + 6.5 H2(g)", "rev-vdW-DF2": 3.41, "r²SCAN+rVV10": 3.71, "optB88-vdW": 3.44, "RPBE": 5.32, "range": "1.91 eV, 48% of their mean size (0.30 eV without RPBE)", "signs": "agree"}, "in_rev-vdW-DF2": {"bonded": "C to 1 Pt (×3)", "bonds_to_the_slab_Å": {"C1–Pt(s)": [2.14], "C3–Pt(s)": [2.11], "C11–Pt(s)": [2.12]}, "own_bonds_Å": {"C1–C3": 1.5, "C3–C5": 1.53, "C5–C8": 1.55, "C1–C11": 1.5, "C8–C11": 1.53}, "bader_charge_e": 0.13, "bader_charges_e": {"C1": -0.06, "C3": -0.04, "C5": 0.03, "C8": 0.03, "C11": -0.04}, "work_function_eV": {"clean": 5.95, "with_it": 5.11}, "d_band_centre_of_the_bonded_atoms_when_clean_eV": -2.18, "largest_move_of_a_slab_atom_Å": 0.16, "wavenumbers_cm-1": "68 121 153 206 233 403 446 568 694 710 755 842 880 882 908 923 967 978 1040 1058 1128 1182 1188 1194 1223 1274 1300 1407 1421 2910 2923 2932 2969 2981 3004 3006", "poses_and_their_eV_above_it_on_the_structures_mesh": [["C to 1 Pt (×3)", 0.0], ["C to 1 Pt (×3)", 0.23]], "structure_Å": "C1 0.00 0.00 2.07; H2 -0.93 -0.10 2.66; C3 1.03 -1.08 2.18; H4 0.66 -2.07 2.48; C5 2.19 -0.53 3.01; H6 3.18 -0.85 2.66; H7 2.08 -0.93 4.04; C8 2.02 1.01 3.01; H9 2.91 1.54 2.65; H10 1.83 1.38 4.03; C11 0.76 1.29 2.17; H12 0.18 2.16 2.47; Pt(s) -0.92 -0.11 0.14; Pt(s) 1.59 -1.27 0.15; Pt(s) 1.26 1.60 0.14"}, "run_times": ["a search for a fragment's poses with the learned potential PET-MAD (88 atoms): 678 s on 16 vCPUs (AMD EPYC).", "relaxations with a learned potential, and not DFT (88 atoms): 19 s on one shared H100.", "rev-vdW-DF2 relaxation of a slab, 3 runs (76 to 88 atoms): 85 to 475 s each on 16 vCPUs (AMD EPYC, Intel Xeon).", "rev-vdW-DF2 single point on a slab, with a search for lower electronic states, 3 runs (76 to 88 atoms): 26 to 482 s each on 16 vCPUs (AMD EPYC).", "r²SCAN+rVV10 single point on a slab, with a search for lower electronic states, 2 runs (76 to 88 atoms): 201 to 344 s each on 16 vCPUs (AMD EPYC).", "optB88-vdW single point on a slab, with a search for lower electronic states, 2 runs (76 to 88 atoms): 106 to 140 s each on 16 vCPUs (AMD EPYC).", "RPBE single point on a slab, with a search for lower electronic states, 2 runs (76 to 88 atoms): 58 to 88 s each on 16 vCPUs (AMD EPYC, Intel Xeon).", "rev-vdW-DF2 force constants of an adsorbate by finite differences in the DFT code, 2 runs (88 atoms): 1,064 to 1,259 s each on 16 vCPUs (AMD EPYC, Intel Xeon)."]}